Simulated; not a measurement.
{"formula": "ZrZnAl", "space_group": "P6_3/mmc", "property": "orbital make-up of the electronic states", "method": {"name": "r²SCAN, with Löwdin's projections of the states", "program": "our DFT code", "known_error": "In our tests on 61 crystals, our DFT code and VASP agreed within 0.05 eV on a centre and 1 point on a share nine times in ten, but another choice of orbitals often changes a share by 10 to 60% of itself, and typically moves a centre by 0.1 eV, or by 0.3 for an early metal's d and 0.7 for a metal's p."}, "notes": ["Our DFT code projects the states on free atoms' orbitals, made orthogonal by Löwdin's method, and our own script averages over energy, so counts and shares are approximate.", "A shell's centre is the mean energy of the middle 80% of its filled states, over all its element's atoms, and its marks are the means around their 10% and 90% points. Its count includes its share of the bonds, so a formally empty shell has one too.", "In our tests against measurement (in arXiv:1505.05245 and arXiv:2007.11150), r²SCAN put the d states of Zn and Cd 1.6 to 3.2 eV too high.", "Energies are from the Fermi level, and states are counted down to −17 eV. A shell may have gaps between its marks, so its centre is a mean and needn't be a level. Weight in a distant band can pull a mark far out, and the centre too.", "Densities of states are of both spins, and are converged to about 5%, except beside narrow peaks and in dips. Those at the Fermi level are averaged over about 0.1 eV, so beside a steep edge they take in its tail.", "The rest of the states lies in shells that aren't named, such as most elements' outer s, or in no orbital, as between the atoms. Most metals' empty p shells aren't projected on, so their neighbours' counts and shares take in part of that weight."], "values": {"filled_shells": {"Zr 4d": {"electrons_per_atom": 3.4, "centre_eV": -1.93, "lower_mark_eV": -5.5, "upper_mark_eV": -0.4}, "Zn 3d": {"electrons_per_atom": 9.9, "centre_eV": -7.52, "lower_mark_eV": -7.8, "upper_mark_eV": -7.3}, "Al 3p": {"electrons_per_atom": 2.8, "centre_eV": -2.71, "lower_mark_eV": -6.5, "upper_mark_eV": -0.9}}, "states_at_the_fermi_level_per_eV_per_atom": 0.33, "mean_states_per_eV_per_atom_in_ranges_from_the_fermi_level": {"−1.5 to 0 eV": 0.59, "−0.3 to 0 eV": 0.41, "0 to 0.3 eV": 0.3, "0 to 1.5 eV": 0.38}, "shares_at_the_fermi_level_percent": {"Zr 4d": 75, "Al 3p": 13, "Zn 3d": 2, "the rest": 11}, "states_at_the_fermi_level_per_eV_per_atom_of_its_element": {"Zr 4d": 0.74, "Zn 3d": 0.016, "Al 3p": 0.13}}, "structure": {"cell": {"a": 4.325, "c": 6.453}, "sites": [["Zr", "2a", 0, 0, 0], ["Zn", "2c", "1/3", "2/3", 0.25], ["Al", "2d", "1/3", "2/3", 0.75]], "relaxed_in": "r²SCAN", "starting_structure": "a calculated one from the Alexandria database"}, "ground_state": {"method": "r²SCAN", "program": "our DFT code", "energy_above_hull_meV_per_atom": 15, "magnetic_order": "none"}, "notes_on_the_results": {"notes": ["Within 1.5 eV of the Fermi level the density of states, per eV and atom and averaged over about 0.1 eV, is highest (0.91) at the upper end of that range. Within 1.5 eV of the Fermi level it is lowest (0.25) at +0.35 eV.", "The remaining notes are on the crystal's structure and ground state.", "The crystal lies 15 meV per atom above another structure of this formula, one built by analogy with a form of HfZnAl, in space group Imma."]}, "run_times": {"this_property": ["Our DFT code, r²SCAN single point with density of states (6 atoms, 600 k-points, 3,240-point k-mesh for the density of states): 16 s on 4 vCPUs (AMD EPYC)."]}}